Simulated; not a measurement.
{"formula": "SrAu2O2", "space_group": "I4_1/amd", "property": "refractive index and optical absorption", "method": {"name": "r²SCAN with spin–orbit coupling, by independent particles, with the shift that would give HSE06's gap without the coupling, and without excitons, local fields or phonons", "program": "dft", "known_error": "In our tests it missed 15 measured gaps of compounds of Tl, Pb or Bi by 0.4 eV on average, mostly too low, and eight refractive indices were 4% too high."}, "notes": ["Each transition is smeared by 0.1 eV, which limits how well an onset is placed.", "The onsets share the error of HSE06's gap. In our tests on 150 semiconductors to which it gave 1 to 4 eV, HSE06 missed the measured gap by 0.3 eV on average, and was up to about 1 eV too narrow in ionic ones.", "The remaining notes are on the crystal's structure and ground state.", "In our tests on compounds of Rh, Ir, Pd, Pt or Au with oxygen or a halogen, the gap in r²SCAN was typically 30 to 50% narrower than HSE06's, which may itself be too wide.", "With spin–orbit coupling a gap in r²SCAN is usually too narrow, so it needn't be nearer the real one than the gap without."], "caution": "Some of these results are doubtful; see the notes after them.", "structure": {"origin_choice": 2, "cell": {"a": 5.83, "c": 10.311}, "sites": [["Sr", "4a", 0, 0.75, 0.125], ["Au", "8d", 0, 0, 0.5], ["O", "8e", 0, 0.25, 0.1114]], "relaxed_in": "r²SCAN", "starting_structure": "a guess, made by putting other elements into a known structure and scaling its cell"}, "values": {"refractive_index_at_long_wavelengths": 2.54, "electronic_permittivity": 6.47, "refractive_index_at_589_nm": 2.85, "refractive_index_at_589_nm_by_polarisation": {"across c": 2.9, "along c": 2.75}, "birefringence_at_long_wavelengths": 0.049, "birefringence_at_589_nm": 0.143, "abbe_number": null, "onset_of_direct_absorption_at_1_per_μm_eV": 1.85, "onset_above_band_gap_eV": 0.08, "onset_of_direct_absorption_at_10_per_μm_eV": 2.72, "direct_absorption_at_589_nm_per_μm": 3.2, "efficiency_of_an_ideal_solar_cell_0.5_μm_thick_by_direct_absorption_percent": 24.8}, "ground_state": {"method": "r²SCAN", "program": "dft", "energy_above_hull_meV_per_atom": 158, "magnetic_order": "none"}, "notes_on_the_results": {"notes": ["Every transition is moved up by 0.40 eV, which without the coupling would make the least direct gap 2.22 eV, as in HSE06. The coupling narrows r²SCAN's least direct gap by 0.46 eV, to 1.36 eV, which the shift makes 1.76 eV. It narrows r²SCAN's band gap by 0.46 eV, and the same change turns the 2.22 eV in HSE06 into 1.76 eV.", "The polarisations' onsets lie close together: their spread, from where one reaches 1 per μm to where all do, is 0.01 eV.", "Up to 9 eV, the mean ε₂, smoothed by 0.1 eV, has a peak of 7.5 at 5.3 eV.", "Light of 589 nm lies above the direct gap, so the index there is the real part of a complex one, which we haven't tested and which can change fast with the wavelength. The mean index rises by 0.1051 from 656 to 486 nm, for an Abbe number of 17.6, which doesn't count, since the crystal absorbs at or near those wavelengths.", "Sunlight (AM1.5G) offers 20.7 mA/cm² above the band gap of 1.76 eV, of which a film 500 nm thick on a mirror, with no reflection at its front, absorbs 18.4. With only the radiative loss of a perfect absorber with that gap, a film's efficiency would be 24.8%.", "Without the coupling, by the same functional and shift, absorption would reach 1 per μm at 2.26 eV, which is 0.04 eV above its band gap of 2.22 eV; the spread between polarisations would be 0.31 eV; the index at 589 nm would be 2.75; a film's efficiency would be 16.7%."]}, "run_times": {"this_property": ["r²SCAN single point (10 atoms, 75 k-points): 9 s on 4 vCPUs (Intel Xeon).", "HSE06 single point with band energies (10 atoms, 75 k-points, bands at 3 k-points): 14 s on 16 vCPUs (AMD EPYC).", "r²SCAN+SOC single point with band energies (10 atoms, 75 k-points, with a search for the band edges over many further k-points): 14 s on 16 vCPUs (Intel Xeon).", "r²SCAN+SOC single point with independent-particle optics (10 atoms, 75 k-points, 9,375-point k-mesh for the optics, 212 bands): 7.7 min on 16 vCPUs (AMD EPYC).", "r²SCAN single point with independent-particle optics (10 atoms, 75 k-points, 9,375-point k-mesh for the optics, 106 bands): 40 s on 16 vCPUs (AMD EPYC).", "r²SCAN single point with independent-particle optics (10 atoms, 5×5×5 k-mesh, 106 bands, k·p interpolation between the k-points): 41 s on 4 vCPUs (Intel Xeon).", "Together these used 2.4 vCPU-hours."]}}